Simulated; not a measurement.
{"formula": "Sr2Pd2Bi3", "space_group": "Cmcm", "property": "electric field gradients and quadrupole couplings", "method": {"name": "r²SCAN+rVV10", "program": "our DFT code", "known_error": "In our tests on 74 crystals, 83 quadrupole couplings of various elements lay typically 10% from the measured ones, and within 25% four times in five, though small ones can be far off."}, "notes": ["The gradients are for atoms at rest. Vzz is the tensor's principal value of largest size. A coupling is the size of eQVzz/h, for the isotope's tabulated quadrupole moment Q (Stone, IAEA, INDC(NDS)-0833, 2021, and for Bi arXiv:2503.19488). A site's number counts its element's sites in the structure's order. The gradients are calculated with harder PAW data than usual, which can change the gradients at elements other than Bi by about a tenth.", "Spin–orbit coupling is left out, which can move the gradients at and beside Bi. In our tests it moved some heavy elements' by next to nothing, and Bi's in Bi₂Se₃ by over half.", "The gradient at Pd is what is left of large parts that cancel. In our repeats of gradients over 0.3 × 10²¹ V/m² that passed our other checks, our DFT code's and VASP's sizes differed by over a quarter at 3 of 36 sites of Pd and 12 of 55 of Pt."], "caution": "Some of these results are doubtful; see the notes after them.", "structure": {"cell": {"a": 4.851, "b": 21.505, "c": 7.374}, "sites": [["Sr", "4c", 0, 0.0307, 0.25], ["Sr", "4c", 0, 0.8366, 0.25], ["Pd", "8f", 0, 0.2924, 0.5482], ["Bi", "4c", 0, 0.2141, 0.25], ["Bi", "8f", 0, 0.4211, 0.0342]], "relaxed_in": "r²SCAN+rVV10", "starting_structure": "a calculated one from the Alexandria database"}, "values": {"sites": {"Sr1": {"Vzz_1e21_V_per_m2": 3.56, "asymmetry": 0.28, "isotope": "87Sr", "quadrupole_coupling_size_MHz": 26.3, "highest_NQR_line_MHz": 4.35}, "Sr2": {"Vzz_1e21_V_per_m2": 1.78, "asymmetry": 0.46, "isotope": "87Sr", "quadrupole_coupling_size_MHz": 13.2, "highest_NQR_line_MHz": 2.15}, "Pd": {"Vzz_1e21_V_per_m2": -1.72, "asymmetry": 0.4, "isotope": "105Pd", "quadrupole_coupling_size_MHz": 27.5, "highest_NQR_line_MHz": 8.0}, "Bi1": {"Vzz_1e21_V_per_m2": 4.85, "asymmetry": 0.54, "Vzz_axis": "along b", "isotope": "209Bi", "quadrupole_coupling_size_MHz": 49.5, "highest_NQR_line_MHz": 8.05}, "Bi2": {"Vzz_1e21_V_per_m2": -80.0, "asymmetry": 0.48, "Vzz_axis": "along a", "isotope": "209Bi", "quadrupole_coupling_size_MHz": 816, "highest_NQR_line_MHz": 134}}}, "ground_state": {"method": "r²SCAN+rVV10", "program": "our DFT code", "energy_above_hull_meV_per_atom": 45, "magnetic_order": "none"}, "notes_on_the_results": {"notes": ["At Bi1, a coarser mesh of k-points changes the gradient by 15%.", "By Löwdin's projections, Bi1's p orbital along the axis of Vzz holds 1.12 electrons, and the two across it 1.12 each on average; Bi2's p orbital along the axis of Vzz holds 1.39 electrons, and the two across it 1.04 each on average. These counts move charge from anions to cations, so they compare only between sites with like neighbours, and to about 0.03 electron. In our tests such counts followed large changes of a gradient, but not always those of about 10%.", "At Sr1, Sr2 and Pd, a coarser mesh of k-points may change the gradient by up to a quarter, or by 0.04 × 10²¹ V/m² where it is small."]}, "run_times": {"this_property": ["Our DFT code, r²SCAN+rVV10 single point with electric field gradients, 2 runs (14 atoms, 800 eV cutoff): 66 s (240 k-points) and 1.7 min (560 k-points) on 16 vCPUs (Intel Xeon).", "Our DFT code, r²SCAN+rVV10 single point (14 atoms, 240 k-points): 14 s on 16 vCPUs (AMD EPYC).", "Together these used 48 vCPU-minutes."]}}